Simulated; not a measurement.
{"formula": "La12Ni6Sn", "space_group": "Im-3", "property": "relaxed structure and formation energy", "method": {"name": "r²SCAN", "program": "dft", "known_error": "On alloys and other crystals with few anions or none in our tests, it missed measured formation enthalpies by 0.05 eV per atom and volumes by 1.5% on average. Its competing phases and elements may have used any of our builds. Put on one zero, their energies agreed within 0.13 meV per atom in nine of ten, but about one magnetic run in fifty ended in another state."}, "notes": ["A learned potential took the relaxation's first steps, and DFT finished it. No distortion of lower symmetry was looked for, except any that an order of spins or orbitals brings, so the crystal may be unstable against one.", "The values with spin–orbit coupling rest on a further run, with no atom moved. All the others leave it out.", "The hull is built from a list of measured and predicted phases of these elements, in the same method. Most of those were relaxed by a learned potential and then loosely by DFT, which in a few left the potential's cell as it was.", "In our tests the cohesive energies of 22 transition metals missed by 0.4 eV per atom on average, and a compound carries its elements' errors in proportion.", "The states at the Fermi level are averaged over about 0.1 eV.", "The formation energy is relative to double hcp La, ferromagnetic fcc Ni and grey Sn.", "Our list of phases has no other structure of this formula, so none was compared.", "r²SCAN puts grey tin, the reference for Sn, about 0.1 eV per atom too far below white tin, the metal (against the real difference in Mehl et al., arXiv:2010.07168). So a metal's formation energy can be about 0.1 eV too high for each Sn atom, as our fit to measured intermetallics also finds, with a wide scatter. That changes its energy above the hull only where elemental Sn is a competing phase."], "structure": {"cell": {"a": 10.232}, "sites": [["La", "24g", 0, 0.1811, 0.3121], ["Ni", "12e", 0.1249, 0, 0.5], ["Sn", "2a", 0, 0, 0]], "relaxed_in": "r²SCAN", "before_relaxation": {"source": "a calculated one from the Alexandria database", "space_group": "Im-3", "cell": {"a": 10.243}, "sites": [["La", "24g", 0, 0.1809, 0.3106], ["Ni", "12e", 0.1251, 0, 0.5], ["Sn", "2a", 0, 0, 0]]}}, "values": {"formation_energy_eV_per_atom": -0.32, "energy_above_hull_meV_per_atom": 0, "cohesive_energy_eV_per_atom": 4.44, "band_gap_eV": 0.0, "states_at_fermi_level_per_eV_per_atom": 1.09, "unenhanced_sommerfeld_coefficient_mJ_per_K2_per_mol_of_atoms": 2.58, "density_g_per_cm3": 6.63, "volume_Å3_per_atom": 28.19, "magnetic_order": "none", "formation_energy_with_spin_orbit_eV_per_atom": -0.322, "band_gap_with_spin_orbit_eV": 0.0, "states_at_fermi_level_with_spin_orbit_per_eV_per_atom": 1.07, "dimensions_of_bonding": 3, "is_polar": false, "nearest_neighbours_Å": {"Ni–Ni": 2.56, "La–Ni": 2.76, "La–Sn": 3.69}, "neighbours": {"La": "3 Ni (1 at 2.76 and 2 at 2.96 Å), 1 Sn at 3.69 Å and 10 La at 3.71 to 3.93 Å [1 more Ni at 3.78 Å]", "Ni": "1 Ni at 2.56 Å and 6 La (2 at 2.76 and 4 at 2.96 Å)", "Sn": "12 La at 3.69 Å [icosahedron]"}, "lowest_mixture_of_other_formulas": [{"formula": "La12Ni5Sn", "space_group": "Immm", "share_of_atoms": 0.758, "formation_energy_eV_per_atom": -0.306, "structure_is_from": "Alexandria"}, {"formula": "LaNi", "space_group": "Cmcm", "share_of_atoms": 0.2, "formation_energy_eV_per_atom": -0.264, "structure_is_from": "the Materials Project"}, {"formula": "La5NiSn2", "space_group": "Pbam", "share_of_atoms": 0.042, "formation_energy_eV_per_atom": -0.645, "structure_is_by_analogy": true}], "energy_above_that_mixture_meV_per_atom": -8}, "notes_on_the_results": {"notes": ["The relaxed crystal is itself among the listed phases, one built by analogy with a form of Nd₁₂Ni₆Sn.", "No lower state came from starting with parallel or opposed spins."]}, "run_times": {"relaxation_and_ground_state": ["The learned potential PET-OMat, first guess at the structure, which DFT may not use (19 atoms): 9 s on 4 vCPUs (AMD EPYC).", "r²SCAN single point, 6 runs (19 atoms): from 14 s (4×4×4 k-mesh, light settings) to 32 s (4×4×4 k-mesh, spin-polarised, light settings) on 4 vCPUs (AMD EPYC), summing to 2.5 min.", "r²SCAN single point, 11 runs: from 16 s (19 atoms, 6×6×6 k-mesh) to 31 s (38 atoms, 32 k-points, spin-polarised, light settings) on 16 vCPUs, summing to 4.3 min.", "r²SCAN relaxation (19 atoms, 5×5×5 k-mesh, 4 steps): 15 s on 16 vCPUs (AMD EPYC).", "r²SCAN single point with band energies (19 atoms, 5×5×5 k-mesh, bands at 35 k-points): 21 s on 16 vCPUs (AMD EPYC).", "r²SCAN single point with density of states (19 atoms, 32 k-points, 256-point k-mesh for the density of states): 16 s on 16 vCPUs (AMD EPYC).", "r²SCAN+SOC single point with density of states (19 atoms, 32 k-points, 256-point k-mesh for the density of states): 50 s on 16 vCPUs (AMD EPYC).", "Together these used 1.8 vCPU-hours."]}}